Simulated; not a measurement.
{"formula": "TlSrMnCl6", "space_group": "P-3", "property": "refractive index and optical absorption", "method": {"name": "r²SCAN+U+rVV10 by independent particles, moved to HSE06's gap, without excitons, local fields, phonons or spin–orbit coupling", "program": "dft", "known_error": "We have no test on magnets, and in our tests on 54 other crystals with direct gaps over 1.2 eV, it missed the refractive index measured below the gap by 3% on average."}, "notes": ["In a magnet one shift for all transitions is crude, and those within an ion's own shell, which colour many such crystals, are missing. If p, d or f levels of Tl form a band edge, spin–orbit coupling mixes them, which can brighten a weak or forbidden transition, though not one that parity forbids.", "The onsets share the error of HSE06's gap. In our tests on 44 magnetic insulators of 3d metals, HSE06 missed the measured gap, mostly an edge of absorption, by 0.7 eV on average, and was usually too wide.", "Coordinates of k are in the reciprocal axes of the conventional cell.", "The remaining notes are on the crystal's structure and ground state.", "In our tests on five chlorides and bromides, the gap in r²SCAN with a U was up to 1.5 eV too narrow.", "r²SCAN+U+rVV10 can choose the wrong magnetic order, or give one to a crystal that really has none."], "structure": {"cell": {"a": 6.986, "c": 11.94}, "sites": [["Tl", "1a", 0, 0, 0], ["Tl", "1b", 0, 0, 0.5], ["Sr", "2d", "1/3", "2/3", 0.2084], ["Mn", "2d", "1/3", "2/3", 0.7324], ["Cl", "6g", 0.0062, 0.3868, 0.6432], ["Cl", "6g", 0.066, 0.7173, 0.8846]], "relaxed_in": "r²SCAN+U+rVV10 (U = 1.7 eV on Mn)", "starting_structure": "a calculated one from the Alexandria database"}, "values": {"refractive_index_at_long_wavelengths": 1.97, "electronic_permittivity": 3.86, "refractive_index_at_589_nm": 1.79, "refractive_index_at_589_nm_by_polarisation": {"across c": 1.88, "along c": 1.61}, "birefringence_at_long_wavelengths": 0.002, "birefringence_at_589_nm": 0.267, "abbe_number": null, "onset_of_direct_absorption_at_1_per_μm_eV": 1.75, "onset_above_band_gap_eV": 0.1, "onset_of_direct_absorption_at_10_per_μm_eV": 1.93, "direct_absorption_at_589_nm_per_μm": 12, "efficiency_of_an_ideal_solar_cell_0.5_μm_thick_by_direct_absorption_percent": 25.8}, "ground_state": {"method": "r²SCAN+U+rVV10", "program": "dft", "energy_above_hull_meV_per_atom": 83, "magnetic_order": "antiferromagnetic"}, "notes_on_the_results": {"notes": ["Every transition is moved up by 0.57 eV, which makes the least direct gap 1.75 eV, as in HSE06. The band gap in HSE06 is 1.64 eV, and without phonons nothing is absorbed between the two.", "The transition across r²SCAN+U+rVV10's least direct gap, at a point near k = (0.06, 0.08, 0.46), is weak: its Kane energy 2|p|²/m is 0.21 eV, as a mean over polarisations (0.05 across c and 0.53 along c). No transition at that point up to 3.0 eV higher has a mean Kane energy of 1 eV.", "Up to 9 eV, the mean ε₂, smoothed by 0.1 eV, has 6 peaks, of which the lowest in energy and the most prominent are 2.5 at 2.0 eV, 1.0 at 3.9 eV, 3.1 at 6.9 eV and 3.3 at 7.9 eV.", "Light of 589 nm lies above the direct gap, so the index there is the real part of a complex one, which we haven't tested and which can change fast with the wavelength. The mean index doesn't rise from 656 nm to 486, where it is 2.27 and 1.68, so it has no Abbe number.", "Sunlight (AM1.5G) offers 24.3 mA/cm² above the band gap of 1.64 eV, of which a film 500 nm thick on a mirror, with no reflection at its front, absorbs 20.9 by direct transitions. With only the radiative loss of a perfect absorber with that gap, a film's efficiency would be 25.8%.", "The remaining notes are on the crystal's structure and ground state.", "The crystal's relaxation began in space group P-31c with 18 atoms in the primitive cell, and didn't keep that symmetry.", "Against the structure on which the magnetic orders were first compared, the lowest one's relaxation shifts atoms by up to 0.50 Å."]}, "run_times": {"this_property": ["HSE06 single point with band energies (18 atoms, 18 k-points, bands at 4 k-points, spin-polarised): 2.9 min on 16 vCPUs (Intel Xeon).", "r²SCAN+U+rVV10 single point with independent-particle optics (18 atoms, 81 k-points, 190 bands, k·p interpolation between the k-points, spin-polarised): 3.3 min on 16 vCPUs (Intel Xeon).", "r²SCAN+U+rVV10 single point with independent-particle optics (18 atoms, 81 k-points, 1 k-point for the optics, 48 empty bands, spin-polarised): 1.7 min on 16 vCPUs (Intel Xeon).", "Together these used 2.1 vCPU-hours."]}}